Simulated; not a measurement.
{"formula": "Ti2SnC", "space_group": "P6_3/mmc", "property": "the elastic constants, and the bulk, shear and Young's moduli", "method": {"name": "small strains, starting from the crystal as relaxed in revPBE+D3", "program": "our DFT code", "run_in": "revPBE+D3", "as_run": ["Our DFT code strained the relaxed crystal, in revPBE+D3."], "in_general": "The cell is strained slightly along each independent direction, its atoms are relaxed, and the elastic constants are read from the stresses, in the ground state's own method and magnetic order. The moduli are Hill's means for a dense polycrystal at 0 K. They say how a perfect crystal gives at first, and nothing of when it yields or breaks. Our DFT code, VASP or ABINIT gives the forces and stresses, and our own scripts fit the constants to them. Outside our DFT code they also relax the atoms, and they correct VASP's stress for its cutoff."}, "notes": ["Our DFT code strained the relaxed crystal, in revPBE+D3."], "values": {"bulk_modulus_in_GPa": 156, "shear_modulus_in_GPa": 110, "Young's_modulus_in_GPa": 268}, "structure": {"cell": {"a": 3.114, "c": 13.551}, "sites": [["Ti", "4f", "1/3", "2/3", 0.5821], ["Sn", "2c", "1/3", "2/3", 0.25], ["C", "2a", 0, 0, 0]], "relaxed_in": "revPBE+D3", "starting_structure": "a calculated one from the Materials Project"}, "notes_on_the_results": {"notes": ["Elastic constants in GPa (atoms relaxed under strains of about 2%, x along a and y in the plane of a and b): C₁₁ = 293, C₁₂ = 83.9, C₁₃ = 87.4, C₃₃ = 300, C₄₄ = 120.", "A polycrystal, by Hill's mean: bulk modulus 156 GPa, shear modulus 110 GPa, Young's modulus 268 GPa, Poisson's ratio 0.21."]}, "run_times": {"this_calculation": ["Our DFT code, revPBE+D3 relaxation in a fixed cell for the elastic constants, 4 runs (8 atoms, 2,420 k-points): from 7 s (3 steps) to 52 s (5 steps) on 16 vCPUs (AMD EPYC), summing to 2.0 min."]}}